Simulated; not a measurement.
{"formula": "Li5CrBr4Cl4", "space_group": "Cmmm", "property": "magnetic ordering temperature, exchange couplings and magnons", "method": {"name": "r²SCAN+U (U = 1 eV on Cr) fit to collinear orders' energies, with a classical Monte Carlo", "program": "The DFT code and UppASD 6.0.2", "known_error": "On oxides and fluorides with a U it was mostly too low, and came within a quarter of the measured ordering temperature for 7 of 9 in our first test but only 1 of 11 in a second, where it gave 0.1 to 2 times the measured one, and it was far too high for a ferromagnetic iodide."}, "notes": ["These values belong to the calculated collinear order, which may well not be the real one, and another order would have others.", "The couplings are from the energies of collinear orders, with the relaxed crystal held. 10 runs were made, in cells of up to 28 atoms. The k-meshes have 16 to 24 points.", "The Curie–Weiss temperature is much rougher than an ordering temperature, and can have the wrong sign where couplings compete.", "A coupling's neighbours are the number of such pairs that an atom of its first site has, on average.", "With the same couplings, quantum spins S would have mean-field and Curie–Weiss temperatures (S + 1)/S times as large as these classical ones.", "With a U the couplings and magnons may still be too strong. Classical spins order too low, which can hide that in the temperature.", "The remaining notes are on the crystal's structure and ground state.", "In our tests on five chlorides and bromides, the gap in r²SCAN with a U was up to 1.5 eV too narrow.", "r²SCAN+U can choose the wrong magnetic order, or give one to a crystal that really has none."], "caution": "Some of these results are doubtful; see the notes after them.", "structure": {"cell": {"a": 7.316, "b": 10.748, "c": 7.415}, "sites": [["Li", "2a", 0, 0, 0], ["Li", "8m", 0.25, 0.25, 0.2288], ["Cr", "2d", 0, 0, 0.5], ["Br", "8o", 0.2466, 0, 0.263], ["Cl", "4i", 0, 0.241, 0], ["Cl", "4j", 0, 0.2214, 0.5]], "relaxed_in": "r²SCAN+U (U = 1 eV on Cr)", "starting_structure": "a calculated one, made by putting other elements into a structure from the Materials Project or the Crystallography Open Database and relaxing it with the learned potential PET-OMat"}, "values": {"neel_temperature_K": null, "mean_field_temperature_K": null, "curie_weiss_temperature_K": -3.4, "model_keeps_the_order": null, "magnon_bandwidth_meV": null, "mean_spins_with_what_they_induce_μB": {"Cr": 3.0}, "chief_couplings": [{"pair": "Cr–Cr", "distance_Å": 6.5, "neighbours": 4, "spins": "half opposed", "J_meV": 0.09}, {"pair": "Cr–Cr", "distance_Å": 7.32, "neighbours": 2, "spins": "opposed", "J_meV": -0.42}, {"pair": "Cr–Cr", "distance_Å": 7.42, "neighbours": 2, "spins": "opposed", "J_meV": -0.2}]}, "ground_state": {"method": "r²SCAN+U", "program": "dft", "energy_above_hull_meV_per_atom": 12, "magnetic_order": "antiferromagnetic"}, "notes_on_the_results": {"notes": ["They are fitted to E = −Σ J e·e over pairs of unit vectors, so a positive J favours parallel spins. There are 3 couplings, out to 7.4 Å, which take in those of longer bonds. The fit misses the energies by 0.03 meV per spin, where those energies span 1.4 meV per spin. So large a misfit could hide weak couplings that matter, so the results are rough.", "All of one atom's couplings add up to: Cr +1.23 meV. In such a sum each counts as positive where it favours this order. In the model, parallel spins lie 1.1 meV per spin above this order, with the structure held.", "Cooled in UppASD, the model ends in a spiral or canted state, 0.01 meV per spin below this order. That gain is 1.4% of the cooled state's energy. In that state the Cr–Cr pairs at 6.50 Å that are opposed in this order have a mean cosine of 0.00, and the Cr–Cr pairs at 6.50 Å that are parallel in this order have a mean cosine of +0.17. The gain is under twice what the fit misses its own energies by, so it doesn't show which state is really lower.", "In a classical Monte Carlo (UppASD) the cooled state orders at 2.3 K, against 4.8 K in mean field. Since that state isn't the collinear order that was calculated, neither of its temperatures is given as a value."]}, "run_times": {"this_property": ["r²SCAN+U single point, 10 runs (28 atoms, spin-polarised): from 5 s to 16 s (both of those: 24 k-points) on 16 vCPUs, summing to 2.2 min.", "UppASD, classical Heisenberg Monte Carlo temperature scan with the model's ground state (2 spins and 8 couplings per cell, supercells of some thousands of spins): 2.3 min on 16 vCPUs (AMD EPYC).", "Together these used 72 vCPU-minutes."]}}